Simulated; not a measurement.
{"formula": "TiGeSi", "space_group": "C2/c", "property": "surface energy and work function", "of": {"face": "(0 0 1)", "termination": "TiGeSi, with TiGeSi at 2.16 Å beneath it as cut"}, "method": {"name": "r²SCAN on a slab", "program": "dft", "known_error": "In our r²SCAN tests, work functions were 0.2 eV too low on average and up to 0.7 (37 faces of 16 crystals), and five elements' mean surface energies within 21% of measurement; compounds' are untested."}, "notes": ["The surface stress is rough: in our test on one face of a metal, it went from 0.8 to 1.9 N/m with the mesh and the thickness.", "The slab is bare and stoichiometric. A learned potential (PET-OMat) chose its cut and starting positions, from which r²SCAN relaxed it. A reconstruction may have been missed, and no other thickness was tried."], "values": {"surface_energy_J_per_m2": 1.79, "work_function_eV": 3.82, "tensile_surface_stress_averaged_over_directions_N_per_m": 2.0, "outer_atoms_move_out_from_slab_middle_A": {"Ti": -0.09, "Ge": 0.21, "Si": -0.13}}, "structure": {"cell": {"a": 4.901, "b": 8.438, "c": 4.963, "beta": 119.43}, "sites": [["Ti", "4e", 0, 0.1237, 0.25], ["Ge", "4e", 0, 0.7927, 0.25], ["Si", "4e", 0, 0.4634, 0.25]], "relaxed_in": "r²SCAN", "starting_structure": "an ordered model of a disordered alloy, made by putting other elements into a structure from the Materials Project or the Crystallography Open Database and relaxing it with the learned potential PET-OMat", "slab": {"atoms": 24, "thickness_A": 17.3, "surface_cell": {"a": 4.88, "b": 4.88, "gamma": 119.7}}}, "ground_state": {"method": "r²SCAN", "program": "dft", "energy_above_hull_meV_per_atom": 96, "magnetic_order": "none"}, "notes_on_the_results": {"notes": ["The cut breaks 9.7 Ti–Ge (2.58 Å), 9.7 Ti–Si (2.59 Å), 9.7 Ti–Ti (3.24 to 3.28 Å), 4.8 Ge–Ge (2.59 Å) and 4.8 Si–Si (2.56 Å) bonds per nm², for the two new faces together.", "The remaining notes are on the crystal's structure and ground state.", "Another structure of this formula, one from Alexandria in space group Cmcm, lies 40 meV per atom below the crystal."]}, "run_times": {"this_property": ["The learned potential PET-OMat, first guess at the structure, which DFT may not use (6 atoms): 10 s on 4 vCPUs (AMD EPYC).", "The learned potential PET-OMat, screening and relaxations of candidate slabs, 3 runs (at most 112 atoms): from 33 s (1 face) to 2.3 min (13 faces) on 16 vCPUs, summing to 3.4 min.", "r²SCAN relaxation in a fixed cell, 3 runs (24 atoms, 64 k-points, cell with vacuum): from 24 s (4 steps) to 39 s (7 steps) on 16 vCPUs (AMD EPYC), summing to 97 s.", "r²SCAN single point, 6 runs: from 8 s (6 atoms, 2,160 k-points) to 36 s (24 atoms, 132 k-points, cell with vacuum) on 16 vCPUs (AMD EPYC), summing to 2.3 min.", "Together these used 2.0 vCPU-hours.", "These runs were for 3 cuts of its faces together."]}}